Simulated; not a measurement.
{"material": "amorphous SiO₂/largely crystalline HfO₂ with an oxide layer of 50% Be and 50% Ge", "family": "dipole layers between amorphous silica and largely crystalline hafnia", "design": {"dopant": "Be", "codopant": "Ge", "share": 50}, "added_cations_1e14_per_cm2": {"Be": 3.63, "Ge": 3.63}, "method": "Learned potentials made this structure. NEP89 quenched the two films, and PET-MAD relaxed them, and then, with every mass set to 25 u, melted the middle of the stack at 5000 K, held it at 3200 K for 4.5 ps, cooled it to 1400 K in 9 ps and then to 100 K, and relaxed it. r²SCAN at 500 eV (PAW, Γ point, dipole correction) then relaxed it for up to 12 steps, towards 0.12 eV/Å. Atoms tagged 0 stayed where the potentials put them, and those tagged 2 moved as one body. The undoped stacks' and crystalline oxides' values were calculated beforehand in the DFT code, with the same PAW files. A threshold shift is the vacuum step of a blank, which is the same stack with a layer of HfO₂, less this stack's.", "check_against_measurements": "This method missed its check: for six elements, differences between mean shifts were 0.32 V off, where 0.25 was allowed and predicting no change gives 0.44. That supports a large change's direction, and not its size. The other quantities are unchecked. No measured shift was compared for Be. No measured shift was compared for Ge.", "limits": "There is no silicon channel, gate metal or fixed charge, and the layer was put at the interface by hand. The potentials have no explicit long-range electrostatics. PET-MAD's energies favour large dipoles more than r²SCAN's do, so it probably exaggerates differences between layers. The slab's free faces can set its gap. The melt's height is fixed by an assumed volume for each oxide, which the added thickness mostly repeats.", "note": "This is one small glass. Its step scatters from glass to glass by 0.6 to 1.2 V, depending on the layer, so only the mean of many is a prediction. A state's shares are as the DFT code divides it among the atoms, and another division would give other shares.", "zero_of_the_shifts": "The blank only adds HfO₂ to HfO₂, which should shift nothing, yet its vacuum step lies 0.26 ± 0.05 V from that of the stack with no layer, for an unknown cause. So the zero of these shifts is unsure by about that much, and those from the blank were mostly more negative than the measured ones.", "threshold_shift_of_all_cells_V": {"mean": 0.158, "standard_error": 0.072, "cells": 126, "mean_from_the_stack_with_no_layer": 0.423}, "r2SCAN": {"vacuum_step_hafnia_less_silica_eV": -1.638, "slab_gap_eV": 4.038, "highest_filled_state_shares": {"O": 0.94, "Si": 0.01, "Hf": 0.03, "Ge": 0.0, "Be": 0.02}, "lowest_empty_state_shares": {"O": 0.53, "Si": 0.01, "Hf": 0.34, "Ge": 0.1, "Be": 0.02}, "threshold_shift_V": 0.25, "largest_force_left_eV_per_angstrom": 0.044, "dopants": {"Be": {"effective_coordination_number": 2.94, "oxygen_bond_angstrom": 1.557, "share_of_its_oxygens_on_Si": 0.33, "share_of_its_oxygens_on_Hf": 0.67}, "Ge": {"effective_coordination_number": 3.95, "oxygen_bond_angstrom": 1.755, "share_of_its_oxygens_on_Si": 0.47, "share_of_its_oxygens_on_Hf": 0.4}}, "Si_O_Si_bridges": 43, "oxygens_on_one_Si": 10, "O_O_bonds": 0}, "structure_from_the_learned_potentials": {"cell_angstrom": [10.5, 10.5, 28.0], "elements": "O O O Si O O Si Si O O O O O O Si O O Si Si O O O Si O O Si Si Si Si O O O Si Si O O O O O O O O O Si O Si O O O O O O Si Si Si O Si O Si O Si O O Si O Si Si O O O O O O O Hf O O O Hf O O O Hf O O O O Hf Hf Hf O Hf Hf Hf O Hf Hf O Hf O Hf Hf O O O Hf Hf O O O O O Hf O O O Hf O O O Hf Hf O Hf O Hf Hf O O O O O O O O O Hf O O O O O O O Ge O O O O O O O Ge O O Be Be Be O Be O O Ge Ge", "tags": "00101011101100111000011000001111010101111000110011001100011111110000110021212221121112122211212111211121221221111212221222212111111222112222121211111111111111111111", "positions_angstrom": [[1.993, 1.491, 8.645], [4.124, 2.274, 7.248], [2.09, 8.726, 11.941], [9.264, 4.665, 5.724], [8.762, 9.203, 10.005], [5.684, 2.677, 5.217], [4.481, 10.153, 9.272], [3.807, 3.966, 10.948], [7.924, 1.114, 9.891], [8.797, 4.752, 7.278], [7.011, 8.123, 12.182], [0.947, 5.944, 9.765], [2.145, 7.383, 7.708], [10.11, 0.345, 8.4], [6.439, 5.365, 10.316], [0.549, 0.01, 11.02], [3.496, 3.644, 9.411], [0.971, 0.713, 7.638], [4.201, 2.12, 5.642], [4.209, 0.537, 5.28], [8.827, 8.846, 5.734], [4.646, 1.174, 9.828], [8.636, 10.456, 8.981], [0.707, 1.694, 6.355], [6.186, 9.282, 5.713], [2.077, 8.446, 6.476], [9.853, 7.606, 6.043], [4.667, 9.713, 6.101], [4.674, 1.332, 11.457], [4.492, 8.045, 12.095], [8.914, 3.512, 9.455], [6.621, 4.656, 8.867], [0.854, 7.152, 8.673], [8.932, 4.011, 10.995], [7.365, 2.613, 7.347], [3.819, 2.637, 11.857], [4.688, 10.034, 7.69], [2.986, 9.677, 9.679], [0.964, 6.218, 12.723], [0.771, 8.404, 9.676], [3.93, 0.119, 12.145], [10.065, 7.369, 7.67], [2.804, 2.816, 5.069], [7.881, 3.848, 8.265], [5.627, 9.358, 10.096], [7.737, 1.401, 11.491], [1.689, 9.894, 7.08], [1.978, 3.761, 7.346], [8.724, 9.365, 14.734], [5.272, 4.606, 11.141], [3.549, 8.567, 5.8], [7.71, 10.076, 7.737], [3.458, 9.177, 12.669], [1.118, 5.409, 11.32], [2.926, 2.761, 8.215], [8.186, 3.61, 5.051], [1.425, 3.113, 5.961], [5.95, 6.868, 10.121], [9.507, 8.108, 14.115], [8.532, 0.288, 12.333], [5.809, 8.129, 11.139], [8.386, 2.814, 11.91], [6.197, 1.464, 11.947], [1.657, 9.398, 10.551], [9.304, 6.249, 5.307], [7.235, 2.443, 5.725], [7.643, 9.903, 6.126], [7.726, 0.898, 5.435], [10.44, 4.313, 11.435], [2.638, 4.903, 11.49], [0.268, 4.088, 5.39], [0.856, 7.983, 5.492], [8.305, 4.82, 22.897], [9.439, 8.232, 19.309], [1.76, 3.067, 22.521], [0.715, 2.543, 14.743], [8.302, 1.321, 22.892], [0.289, 10.069, 21.135], [9.675, 8.318, 21.422], [4.226, 1.411, 19.156], [4.248, 8.313, 19.328], [0.287, 3.07, 21.134], [2.84, 6.718, 18.89], [7.035, 8.402, 18.568], [9.149, 6.13, 16.947], [3.012, 10.075, 20.938], [1.806, 8.338, 18.464], [1.761, 10.068, 22.523], [1.761, 6.567, 22.517], [7.012, 6.568, 22.524], [8.88, 4.301, 14.611], [2.655, 2.962, 18.859], [4.427, 8.32, 21.419], [2.784, 10.042, 18.855], [3.055, 8.32, 22.889], [8.445, 9.883, 18.789], [8.2, 3.121, 18.822], [6.431, 2.662, 18.04], [7.008, 3.068, 22.521], [5.342, 8.275, 15.517], [7.539, 5.549, 15.393], [0.183, 4.838, 17.412], [0.612, 1.319, 22.949], [8.408, 1.564, 15.046], [3.056, 4.818, 22.887], [9.675, 1.318, 21.422], [5.138, 1.325, 17.187], [5.864, 8.322, 22.949], [5.537, 3.067, 21.131], [9.315, 3.288, 17.035], [1.625, 5.111, 18.753], [9.895, 8.373, 12.577], [5.443, 4.717, 17.781], [3.014, 6.57, 20.933], [3.947, 4.262, 14.479], [5.54, 6.57, 21.135], [4.422, 1.318, 21.421], [0.614, 4.821, 22.947], [0.363, 7.635, 14.907], [8.263, 10.069, 20.938], [7.01, 10.068, 22.521], [9.673, 4.819, 21.422], [8.306, 8.318, 22.895], [2.46, 3.24, 15.507], [0.614, 8.316, 22.948], [5.354, 8.193, 17.41], [8.142, 6.592, 18.693], [7.0, 4.895, 19.071], [7.869, 5.254, 11.111], [8.987, 1.33, 19.31], [9.518, 4.802, 19.204], [8.262, 6.568, 20.939], [0.29, 6.568, 21.127], [5.863, 4.818, 22.946], [9.53, 10.196, 17.17], [1.708, 1.185, 18.878], [4.426, 4.818, 21.417], [5.861, 1.318, 22.948], [3.008, 3.064, 20.934], [3.054, 1.32, 22.897], [4.153, 4.746, 19.363], [8.259, 3.072, 20.937], [3.887, 3.281, 17.261], [5.542, 10.07, 21.129], [9.549, 9.659, 11.504], [4.171, 10.029, 17.348], [6.905, 0.097, 16.958], [6.028, 6.063, 13.999], [4.163, 6.469, 17.405], [6.159, 4.1, 15.846], [4.441, 1.931, 15.372], [1.409, 5.149, 15.558], [1.56, 6.473, 14.344], [1.403, 3.169, 17.198], [3.26, 9.282, 14.228], [5.065, 3.332, 15.045], [6.949, 7.179, 13.348], [4.016, 8.163, 14.838], [6.651, 6.386, 17.118], [4.5, 5.698, 14.21], [3.318, 6.756, 14.434], [8.316, 6.983, 14.151], [8.396, 0.062, 15.919], [9.562, 2.849, 15.237]]}, "structure_after_r2SCAN": {"cell_angstrom": [10.5, 10.5, 28.0], "elements": "O O O Si O O Si Si O O O O O O Si O O Si Si O O O Si O O Si Si Si Si O O O Si Si O O O O O O O O O Si O Si O O O O O O Si Si Si O Si O Si O Si O O Si O Si Si O O O O O O O Hf O O O Hf O O O Hf O O O O Hf Hf Hf O Hf Hf Hf O Hf Hf O Hf O Hf Hf O O O Hf Hf O O O O O Hf O O O Hf O O O Hf Hf O Hf O Hf Hf O O O O O O O O O Hf O O O O O O O Ge O O O O O O O Ge O O Be Be Be O Be O O Ge Ge", "tags": "00101011101100111000011000001111010101111000110011001100011111110000110021212221121112122211212111211121221221111212221222212111111222112222121211111111111111111111", "positions_angstrom": [[1.993, 1.491, 8.645], [4.124, 2.274, 7.248], [2.176, 8.674, 11.956], [9.264, 4.665, 5.724], [8.808, 9.173, 10.006], [5.684, 2.677, 5.217], [4.538, 10.108, 9.287], [3.838, 3.898, 10.951], [7.934, 1.067, 9.92], [8.797, 4.752, 7.278], [7.116, 7.977, 12.169], [0.953, 5.942, 9.77], [2.145, 7.383, 7.708], [10.11, 0.345, 8.4], [6.448, 5.309, 10.335], [0.613, -0.024, 11.06], [3.544, 3.602, 9.41], [0.971, 0.713, 7.638], [4.201, 2.12, 5.642], [4.209, 0.537, 5.28], [8.827, 8.846, 5.734], [4.713, 1.115, 9.874], [8.647, 10.43, 8.986], [0.707, 1.694, 6.355], [6.186, 9.282, 5.713], [2.077, 8.446, 6.476], [9.853, 7.606, 6.043], [4.667, 9.713, 6.101], [4.715, 1.274, 11.5], [4.591, 8.02, 12.154], [8.909, 3.477, 9.449], [6.619, 4.636, 8.873], [0.854, 7.152, 8.673], [8.95, 3.96, 10.993], [7.365, 2.613, 7.347], [3.828, 2.571, 11.86], [4.688, 10.034, 7.69], [3.039, 9.656, 9.702], [1.049, 6.122, 12.747], [0.812, 8.397, 9.687], [3.973, 0.082, 12.231], [10.065, 7.369, 7.67], [2.804, 2.816, 5.069], [7.881, 3.848, 8.265], [5.679, 9.292, 10.111], [7.77, 1.342, 11.522], [1.689, 9.894, 7.08], [1.978, 3.761, 7.346], [8.83, 9.075, 14.811], [5.307, 4.521, 11.163], [3.549, 8.567, 5.8], [7.71, 10.076, 7.737], [3.525, 9.117, 12.721], [1.148, 5.364, 11.306], [2.926, 2.761, 8.215], [8.186, 3.61, 5.051], [1.425, 3.113, 5.961], [5.933, 6.801, 10.149], [9.698, 7.927, 14.081], [8.562, 0.21, 12.348], [5.879, 8.065, 11.166], [8.425, 2.76, 11.918], [6.235, 1.413, 12.003], [1.718, 9.364, 10.58], [9.304, 6.249, 5.307], [7.235, 2.443, 5.725], [7.643, 9.903, 6.126], [7.726, 0.898, 5.435], [10.459, 4.279, 11.414], [2.664, 4.846, 11.454], [0.268, 4.088, 5.39], [0.856, 7.983, 5.492], [8.673, 4.617, 22.935], [9.799, 8.027, 19.337], [2.129, 2.864, 22.559], [1.033, 2.347, 14.754], [8.671, 1.118, 22.93], [0.657, 9.866, 21.173], [10.044, 8.115, 21.46], [4.596, 1.218, 19.205], [4.631, 8.104, 19.354], [0.655, 2.867, 21.172], [3.202, 6.518, 18.932], [7.412, 8.22, 18.527], [9.489, 5.91, 16.964], [3.38, 9.872, 20.976], [2.175, 8.144, 18.528], [2.129, 9.865, 22.561], [2.13, 6.364, 22.554], [7.38, 6.365, 22.562], [9.17, 4.09, 14.651], [3.015, 2.781, 18.899], [4.796, 8.117, 21.457], [3.147, 9.852, 18.893], [3.424, 8.117, 22.927], [8.826, 9.678, 18.81], [8.566, 2.918, 18.858], [6.8, 2.469, 18.075], [7.376, 2.865, 22.559], [5.502, 8.079, 15.524], [7.818, 5.362, 15.368], [0.528, 4.629, 17.432], [0.981, 1.116, 22.987], [8.778, 1.336, 15.029], [3.424, 4.615, 22.925], [10.043, 1.115, 21.46], [5.47, 1.163, 17.225], [6.232, 8.119, 22.987], [5.905, 2.864, 21.169], [9.676, 3.058, 17.062], [1.989, 4.92, 18.762], [10.018, 8.326, 12.557], [5.798, 4.528, 17.811], [3.382, 6.367, 20.971], [4.222, 4.107, 14.532], [5.908, 6.367, 21.173], [4.791, 1.115, 21.459], [0.982, 4.618, 22.985], [0.562, 7.5, 14.888], [8.631, 9.866, 20.976], [7.379, 9.866, 22.559], [10.041, 4.616, 21.46], [8.674, 8.115, 22.933], [2.775, 3.007, 15.514], [0.983, 8.113, 22.986], [5.678, 8.002, 17.406], [8.503, 6.403, 18.692], [7.368, 4.714, 19.078], [7.882, 5.197, 11.119], [9.355, 1.129, 19.344], [9.888, 4.587, 19.234], [8.63, 6.366, 20.977], [0.658, 6.365, 21.165], [6.231, 4.615, 22.984], [9.853, 10.0, 17.161], [2.08, 0.999, 18.918], [4.794, 4.615, 21.455], [6.23, 1.115, 22.986], [3.377, 2.861, 20.972], [3.422, 1.117, 22.935], [4.522, 4.555, 19.404], [8.627, 2.869, 20.975], [4.26, 3.084, 17.323], [5.91, 9.866, 21.166], [9.611, 9.616, 11.506], [4.529, 9.852, 17.398], [7.21, -0.064, 16.964], [6.254, 5.886, 14.008], [4.509, 6.257, 17.437], [6.465, 3.902, 15.854], [4.705, 1.765, 15.397], [1.643, 4.966, 15.555], [1.741, 6.302, 14.348], [1.77, 2.972, 17.22], [3.359, 9.134, 14.289], [5.344, 3.166, 15.066], [7.158, 6.968, 13.292], [4.177, 8.009, 14.829], [6.992, 6.202, 17.107], [4.727, 5.548, 14.239], [3.504, 6.589, 14.414], [8.566, 6.741, 14.038], [8.683, -0.14, 15.935], [9.884, 2.648, 15.267]]}, "run_times": ["melt and quench of 2 cells with the learned potential PET-MAD, 64 runs (164 atoms): 3,076 to 6,267 s each on 4 vCPUs (AMD EPYC).", "r²SCAN relaxation, 128 runs (164 atoms): 103 to 547 s each on 16 vCPUs (AMD EPYC, Intel Xeon).", "HSE06 single point, 4 runs (164 atoms): 415 to 1,285 s each on 16 vCPUs (AMD EPYC, Intel Xeon)."]}